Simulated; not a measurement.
{"formula": "YPSe", "space_group": "Pnma", "property": "band gap", "method": {"name": "HSE06, without phonons or spin–orbit coupling", "program": "dft", "known_error": "In our tests HSE06 closed several narrow gaps, of up to 0.3 eV, and an optical one of 0.75 eV. A zero can also be false where the real crystal has a lower symmetry."}, "notes": ["The calculation keeps the crystal's symmetry, so it could miss a gap that needs orbitals or charges to order, or atoms to pair."], "caution": "The crystal's structure or ground state is in some doubt; see the notes after the results.", "structure": {"cell": {"a": 17.418, "b": 3.774, "c": 3.895}, "sites": [["Y", "4c", 0.1348, 0.25, 0.2166], ["P", "4c", 0.0037, 0.25, 0.682], ["Se", "4c", 0.3131, 0.25, 0.2195]], "relaxed_in": "r²SCAN", "starting_structure": "a guess, made by putting other elements into another crystal's structure, and relaxing or resizing it with learned potentials"}, "values": {"band_gap_eV": 0.0}, "ground_state": {"method": "r²SCAN", "program": "dft", "energy_above_hull_meV_per_atom": 28, "band_gap_eV": 0.0, "magnetic_order": "none"}, "notes_on_the_results": {"notes": ["The bands touch, cross or nearly do, so any gap is under 0.05 eV.", "The band edges aren't followed once the gap has closed, so how far the bands overlap or have crossed is unknown.", "The remaining notes are on the crystal's structure and ground state.", "The crystal lies 28 meV per atom above another structure of this formula, one built by analogy with a form of YPS, in space group Pnma too but with its atoms arranged differently.", "The ground state's bands, in r²SCAN, touch or overlap only slightly, and that functional can close a real gap."]}, "run_times": {"this_property": ["HSE06 single point with band energies, 4 runs (12 atoms, 70 k-points): from 31 s (bands at 20 k-points) to 51 s (bands at 7 k-points) on 16 vCPUs (AMD EPYC), summing to 2.6 min."]}}